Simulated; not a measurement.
{"formula": "Sc3Zr2Zn", "space_group": "P4/mmm", "property": "electric field gradients and quadrupole couplings", "method": {"name": "r²SCAN", "program": "dft", "known_error": "In our tests on 74 crystals, none a known magnet or with a U, 83 quadrupole couplings lay typically 10% from the measured ones, but small ones can be far off, and in four salts with nearly degenerate d orbitals Fe's Mössbauer splittings were mostly 1.6 to 3 times too large."}, "notes": ["The gradients are for atoms at rest. Vzz is the tensor's principal value of largest size. A coupling is the size of eQVzz/h, for the isotope's tabulated quadrupole moment Q (Stone, IAEA, INDC(NDS)-0833, 2021). A site's number counts its element's sites in the structure's order.", "The gradients are those of the magnetic state, whose order, uneven filling of the orbitals or slight distortion can give a site a gradient or an asymmetry that the structure's symmetry forbids. Where it makes a site's atoms differ, the largest is given. An NQR line leaves out the hyperfine field of that order, which would split it."], "caution": "Some of these results are doubtful; see the notes after them.", "values": {"sites": {"Sc1": {"Vzz_1e21_V_per_m2": 0.13, "asymmetry": 0.0, "Vzz_axis": "along c", "isotope": "45Sc", "quadrupole_coupling_size_MHz": 0.677, "highest_NQR_line_MHz": 0.145}, "Sc2": {"Vzz_1e21_V_per_m2": -0.52, "asymmetry": 0.0, "Vzz_axis": "along c", "isotope": "45Sc", "quadrupole_coupling_size_MHz": 2.75, "highest_NQR_line_MHz": 0.59}, "Zr": {"Vzz_1e21_V_per_m2": -0.94, "asymmetry": 0.0, "isotope": "91Zr", "quadrupole_coupling_size_MHz": 4.02, "highest_NQR_line_MHz": 1.21}, "Zn": {"Vzz_1e21_V_per_m2": -2.03, "asymmetry": 0.0, "isotope": "67Zn", "quadrupole_coupling_size_MHz": 5.99, "highest_NQR_line_MHz": 1.8}}}, "structure": {"cell": {"a": 3.227, "c": 12.688}, "sites": [["Sc", "1a", 0, 0, 0], ["Sc", "2g", 0, 0, 0.3583], ["Zr", "2h", 0.5, 0.5, 0.1816], ["Zn", "1d", 0.5, 0.5, 0.5]], "relaxed_in": "r²SCAN", "starting_structure": "a calculated one from the Alexandria database"}, "ground_state": {"method": "r²SCAN", "program": "dft", "energy_above_hull_meV_per_atom": 45, "magnetic_order": "antiferromagnetic"}, "notes_on_the_results": {"notes": ["At Zr and Zn, a coarser mesh of k-points may change the gradient by up to a quarter, or by 0.04 × 10²¹ V/m² where it is small.", "The remaining notes are on the crystal's structure and ground state.", "Only some starts reach its moments, and DFT often gives such a metal moments that the real one lacks, so this one's may not be real."]}, "run_times": {"this_property": ["r²SCAN single point with electric field gradients, 2 runs (12 atoms, spin-polarised): 28 s (324 k-points) and 44 s (800 k-points) on 16 vCPUs (AMD EPYC)."]}}